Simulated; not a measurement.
{"formula": "NiIr2", "space_group": "C2/m", "property": "plasma frequency and Fermi velocity", "method": {"name": "r²SCAN", "program": "The DFT code and BoltzTraP2 26.3.1", "known_error": "In our tests on 28 metals, its plasma frequencies missed the measured ones by 13% in the median and were mostly too high, most of all in the magnets Fe and FeSn, at 1.7 and 2.6 times the measured."}, "notes": ["BoltzTraP2 interpolated the bands from 7818 irreducible k-points. The sums over the Fermi surface are at 300 K, without spin–orbit coupling. The plasma frequency is Drude's, unscreened. All electrons are taken to have one mean free path λ, which isn't calculated. Correlations that make electrons heavier are left out.", "These are the figures of the magnetic order that is given, and can change much with that order.", "The remaining notes are on the crystal's structure and ground state.", "r²SCAN can give a metal moments that are too large, or that the real one lacks, and can choose the wrong order."], "caution": "The crystal's structure or ground state is in some doubt; see the notes after the results.", "structure": {"cell": {"a": 9.675, "b": 2.704, "c": 6.29, "beta": 105.87}, "sites": [["Ni", "4i", 0.1924, 0, 0.1366], ["Ir", "4i", 0.1404, 0, 0.5332], ["Ir", "4i", 0.4715, 0, 0.1888]], "relaxed_in": "r²SCAN", "starting_structure": "a calculated one from the Alexandria database"}, "values": {"plasma_frequency_eV": 3.88, "rms_fermi_velocity_1e5_m_per_s": 2.53, "resistivity_times_mean_free_path_1e-16_ohm_m2": 9.22, "lowest_plasma_frequency_eV": 3.15, "highest_plasma_frequency_eV": 4.96, "resistivity_times_mean_free_path_along_best_axis_1e-16_ohm_m2": 5.9, "resistivity_times_mean_free_path_along_worst_axis_1e-16_ohm_m2": 13.1}, "ground_state": {"method": "r²SCAN", "program": "dft", "energy_above_hull_meV_per_atom": 78, "magnetic_order": "antiferromagnetic", "kind_of_order_is_decided_in_this_method": false}, "notes_on_the_results": {"notes": ["The plasma frequency is 4.96 eV along b, 3.27 at 5° from [101] and 3.15 at 20° from [10−1], with a root mean square of 3.88. On their own k-mesh, these sums have 1.19 states per eV and atom at the Fermi level.", "The resistivity times λ is 5.90 × 10⁻¹⁶ Ω m² along b, 12.6 at 22° from the normal to the ab plane and 13.1 at 6° from [10−1], with a harmonic mean of 9.22.", "The remaining notes are on the crystal's structure and ground state.", "Another structure of this formula, one from Alexandria in space group Immm, lies 71 meV per atom below the crystal.", "The magnetic order is undecided, since the lowest states are too close to rank with confidence."]}, "run_times": {"this_property": ["r²SCAN single point with band energies, 37 runs (12 atoms, 576 k-points, spin-polarised): from 42 s (bands at 132 k-points) to 68 s (bands at 391 k-points) on 16 vCPUs, summing to 33 min.", "BoltzTraP2, band interpolation and Boltzmann transport, 4 runs (12 atoms): from 6 s (32 bands, 132 irreducible k-points) to 55 s (34 bands, 2,960 irreducible k-points) on 4 vCPUs (AMD EPYC), summing to 83 s.", "BoltzTraP2, band interpolation and Boltzmann transport (12 atoms, 34 bands, 7,818 irreducible k-points): 2.9 min on 32 vCPUs (AMD EPYC).", "Together these used 11 vCPU-hours."]}}